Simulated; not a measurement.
{"formula": "Mo5Si3", "space_group": "I4/mcm", "property": "surface energy and work function", "of": {"face": "(1 1 0)", "terminations": ["2 Si, with 2 Mo at 1.00 Å beneath it as cut", "2 Mo, with Si at 0.13 Å beneath it as cut"]}, "method": {"name": "r²SCAN on a slab", "program": "dft", "known_error": "In our r²SCAN tests, work functions were 0.2 eV too low on average and up to 0.7 (37 faces of 16 crystals), and five elements' mean surface energies within 21% of measurement; compounds' are untested."}, "notes": ["The surface stress is rough: in our test on one face of a metal, it went from 0.8 to 1.9 N/m with the mesh and the thickness.", "The cut breaks 36.0 Mo–Si (2.53 to 2.59 Å) and 24.0 Mo–Mo (3.16 to 3.23 Å) bonds per nm², for the two new faces together.", "The slab's two sides differ, so its energy and stress are their means, and any pair of numbers is in the order of the terminations.", "The slab is bare and stoichiometric. A learned potential (PET-OMat) chose its cut and starting positions, from which r²SCAN relaxed it, with its middle held. A reconstruction may have been missed, and no other thickness was tried."], "structure": {"cell": {"a": 9.644, "c": 4.891}, "sites": [["Mo", "4b", 0, 0.5, 0.25], ["Mo", "16k", 0.077, 0.224, 0], ["Si", "4a", 0, 0, 0.25], ["Si", "8h", 0.1672, 0.6672, 0]], "relaxed_in": "r²SCAN", "starting_structure": "a measured one from the Crystallography Open Database", "slab": {"atoms": 32, "thickness_A": 13.6, "surface_cell": {"a": 4.89, "b": 7.24, "gamma": 70.3}}}, "values": {"mean_surface_energy_J_per_m2": 2.53, "work_function_eV": [4.83, 4.5], "mean_tensile_surface_stress_averaged_over_directions_N_per_m": 3.2, "outer_atoms_move_out_from_slab_middle_A": [{"Si": -0.06}, {"Mo": -0.2}]}, "ground_state": {"method": "r²SCAN", "program": "dft", "energy_above_hull_meV_per_atom": 0, "magnetic_order": "none"}, "notes_on_the_results": {"notes": ["Another cut of this face gives 2.47 J/m²."]}, "run_times": {"this_property": ["The learned potential PET-OMat, first guess at the structure, which DFT may not use (16 atoms): 8 s on 4 vCPUs (Intel Xeon).", "The learned potential PET-OMat, screening and relaxations of candidate slabs, 4 runs (at most 112 atoms): from 52 s (1 face) to 4.7 min (12 faces) on 16 vCPUs, summing to 7.6 min.", "r²SCAN relaxation in a fixed cell, 4 runs (cell with vacuum): from 3.1 min (48 atoms, 32 k-points, 5 steps) to 4.7 min (64 atoms, 20 k-points, 5 steps) on 16 vCPUs (AMD EPYC), summing to 16 min.", "r²SCAN single point, 8 runs: from 20 s (16 atoms, 960 k-points) to 5.9 min (48 atoms, 64 k-points, cell with vacuum) on 16 vCPUs, summing to 17 min.", "Together these used 11 vCPU-hours.", "These runs were for 4 cuts of its faces together."]}}